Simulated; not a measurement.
{"formula": "Li3NbO4", "space_group": "Pmn2_1", "property": "effective masses", "method": {"name": "r²SCAN without spin–orbit coupling or phonons, as the bare bands' conductivity masses, averaged over each edge's carriers at 300 K", "program": "The DFT code and BoltzTraP2 26.3.1"}, "notes": ["A carrier's mass is the harmonic mean over directions.", "The distance to the next band is the least at one k-point, among the states within 0.1 eV of the edge.", "Coordinates of k are in the reciprocal axes of the conventional cell.", "The remaining notes are on the crystal's structure and ground state.", "In a wide-gap oxide of Ti, V, Nb, Ta, Mo or W, the gap in r²SCAN is typically 0 to 15% below the measured edge of absorption, by our tests."], "caution": "Some of these results are doubtful; see the notes after them.", "structure": {"cell": {"a": 6.506, "b": 5.604, "c": 4.895}, "sites": [["Li", "2a", 0, 0.1857, 0], ["Li", "4b", 0.2459, 0.3394, 0.4987], ["Nb", "2a", 0, 0.8365, 0.5058], ["O", "2a", 0, 0.1538, 0.3986], ["O", "2a", 0, 0.8344, 0.8854], ["O", "4b", 0.2355, 0.6757, 0.3977]], "relaxed_in": "r²SCAN", "starting_structure": "a calculated one from the Open Quantum Materials Database"}, "values": {"electron_mass_mₑ": 6.4, "electron_masses_by_direction_mₑ": {"along c": 4.2, "along b": 7.0, "along a": 12}, "electron_density_of_states_mass_mₑ": 7.9, "effective_density_of_conduction_states_at_300_K_per_cm3": 5.6e+20, "conduction_bottom_at": "near k = (0.32, 0, 0)", "distance_to_the_next_conduction_band_eV": 0.0, "hole_mass_mₑ": 6.4, "hole_masses_by_direction_mₑ": {"along c": 4.8, "along a": 5.0, "along b": 16}, "hole_density_of_states_mass_mₑ": 13, "effective_density_of_valence_states_at_300_K_per_cm3": 1.2e+21, "valence_top_at": "near k = (0.5, 0.32, 0.47)", "distance_to_the_next_valence_band_eV": 0.0}, "ground_state": {"method": "r²SCAN", "program": "dft", "energy_above_hull_meV_per_atom": 21, "magnetic_order": "none"}, "notes_on_the_results": {"notes": ["Two bands meet at the valence top.", "The remaining notes are on the crystal's structure and ground state.", "The crystal lies 21 meV per atom above another structure of this formula, a measured one (COD 2009724) in space group I-43m."], "on_the_method": {"known_error": "We have no test on bands as narrow as its electrons' and holes', whose masses depend strongly on the functional, and whose real carriers often hop as small polarons."}}, "run_times": {"this_property": ["r²SCAN single point with band energies, 2 runs (16 atoms, 48 k-points): 8 s (bands at 1 k-point) and 20 s (bands at 63 k-points) on 4 vCPUs (AMD EPYC).", "r²SCAN single point with band energies, 4 runs (16 atoms, 48 k-points): from 12 s (bands at 175 k-points) to 23 s (bands at 320 k-points) on 16 vCPUs (AMD EPYC), summing to 70 s.", "BoltzTraP2, band interpolation and Boltzmann transport (16 atoms, 12 bands, 480 irreducible k-points): 11 s on 4 vCPUs (Intel Xeon).", "Together these used 21 vCPU-minutes."]}}